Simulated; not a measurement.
{"formula": "C12H7LaN2O7", "space_group": "Cc", "property": "orbital make-up of the electronic states", "method": {"name": "r²SCAN+rVV10, with Löwdin's projections of the states", "program": "our DFT code", "known_error": "In our tests on 61 crystals, our DFT code and VASP agreed within 0.05 eV on a centre and 1 point on a share nine times in ten, but another choice of orbitals often changes a share by 10 to 60% of itself, and typically moves a centre by 0.1 eV, or by 0.3 for an early metal's d and 0.7 for a metal's p."}, "notes": ["Our DFT code projects the states on free atoms' orbitals, made orthogonal by Löwdin's method, and our own script averages over energy, so counts and shares are approximate.", "A shell's centre is the mean energy of the middle 80% of its filled states, over all its element's atoms, and its marks are the means around their 10% and 90% points. Its count includes its share of the bonds, so a formally empty shell has one too.", "What a shell has below the lowest energy that is counted, as in the 2s bands of N, O and F, is left out, so its count can be short.", "Energies are from the valence-band top, and states are counted down to −12 eV. A shell may have gaps between its marks, so its centre is a mean and needn't be a level. Weight in a distant band can pull a mark far out, and the centre too.", "The shares of the highest filled and the lowest empty state are means over any states that are degenerate with them. Those within 0.3 eV can differ, since a flatter band nearby can outweigh that state.", "The rest of the states lies in shells that aren't named, such as most elements' outer s, or in no orbital, as between the atoms. Most metals' empty p shells aren't projected on, so their neighbours' counts and shares take in part of that weight.", "The d shell of La is wide enough to take in part of the neighbours' states, so its weight in the filled states can be too high.", "The f shell of La is empty in the free atom, so its count is mixed in from other states, and its weight in the filled states depends much on the projection.", "The remaining notes are on the crystal's structure and ground state.", "The gap in r²SCAN+rVV10 is typically 20 to 30% too narrow, by our tests."], "structure": {"cell": {"a": 17.483, "b": 10.656, "c": 6.778, "beta": 111.1}, "sites": [["La", "4a", 0.001, 0.2473, -0.0069], ["C", "4a", 0.0079, 0.4439, 0.4071], ["C", "4a", 0.0768, -0.0022, 0.7964], ["C", "4a", 0.0894, 0.4563, 0.5814], ["C", "4a", 0.1354, 0.3509, 0.673], ["C", "4a", 0.154, 0.0767, 0.3481], ["C", "4a", 0.1922, 0.406, 0.2788], ["C", "4a", 0.2118, 0.2722, 0.3345], ["C", "4a", 0.2129, 0.3686, 0.8198], ["C", "4a", 0.2306, 0.0228, 0.4529], ["C", "4a", 0.2438, 0.4899, 0.8735], ["C", "4a", 0.2926, 0.2218, 0.4291], ["C", "4a", 0.2997, 0.0949, 0.491], ["O", "4a", 0.0091, 0.0554, 0.1979], ["O", "4a", 0.0837, 0.1106, 0.8564], ["O", "4a", 0.3187, 0.5001, 0.5184], ["O", "4a", 0.3581, 0.2893, 0.4556], ["O", "4a", 0.4157, 0.2807, 0.0914], ["O", "4a", 0.4654, 0.0415, 0.3455], ["O", "4a", 0.4873, 0.1634, 0.8257], ["N", "4a", 0.1165, 0.427, 0.137], ["N", "4a", 0.1461, 0.1973, 0.2909], ["H", "4a", 0.1104, 0.2582, 0.6265], ["H", "4a", 0.2346, 0.0746, 1.0011], ["H", "4a", 0.252, 0.2904, 0.8969], ["H", "4a", 0.342, 0.4121, 0.5045], ["H", "4a", 0.3602, 0.0557, 0.5699], ["H", "4a", 0.3916, 0.3641, 0.0563], ["H", "4a", 0.4382, 0.2579, -0.0162]], "relaxed_in": "r²SCAN+rVV10", "starting_structure": "a measured one from the Crystallography Open Database"}, "values": {"filled_shells": {"La 5d": {"electrons_per_atom": 1.1, "centre_eV": -4.04, "lower_mark_eV": -7.7, "upper_mark_eV": -1.4}, "La 4f": {"electrons_per_atom": 0.2, "centre_eV": -2.78, "lower_mark_eV": -6.7, "upper_mark_eV": -1.1}, "C 2p": {"electrons_per_atom": 2.4, "centre_eV": -5.41, "lower_mark_eV": -9.9, "upper_mark_eV": -1.2}, "O 2p": {"electrons_per_atom": 4.7, "centre_eV": -3.84, "lower_mark_eV": -7.8, "upper_mark_eV": -1.2}, "N 2p": {"electrons_per_atom": 3.5, "centre_eV": -4.24, "lower_mark_eV": -9.1, "upper_mark_eV": -1.3}, "H 1s": {"electrons_per_atom": 0.5, "centre_eV": -6.52, "lower_mark_eV": -9.8, "upper_mark_eV": -4.0}}, "shares_within_0.3_eV_of_the_valence_band_top_percent": {"C 2p": 64, "O 2p": 32, "N 2p": 2, "La 5d": 1, "the rest": 1}, "shares_within_0.3_eV_of_the_conduction_band_bottom_percent": {"C 2p": 57, "N 2p": 28, "O 2p": 7, "La 5d": 2, "La 4f": 2, "the rest": 4}, "shares_of_the_highest_filled_state_percent": {"C 2p": 64, "O 2p": 32, "N 2p": 1, "the rest": 2}, "shares_of_the_lowest_empty_state_percent": {"C 2p": 56, "N 2p": 29, "O 2p": 7, "La 5d": 2, "La 4f": 2, "the rest": 4}}, "ground_state": {"method": "r²SCAN+rVV10", "program": "our DFT code", "energy_above_hull_meV_per_atom": 187, "magnetic_order": "none"}, "run_times": {"this_property": ["Our DFT code, r²SCAN+rVV10 single point with density of states (58 atoms, 36 k-points, 441-point k-mesh for the density of states): 7.0 min on 16 vCPUs (AMD EPYC)."]}}